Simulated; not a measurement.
{"formula": "Ca2NiN2", "space_group": "I4/mmm", "property": "surface energy and band edges", "of": {"face": "(0 0 1)", "termination": "Ca, with N at 0.10 Å beneath it as cut"}, "method": {"name": "r²SCAN on a slab, with HSE06 for the band edges that are marked so", "program": "dft", "known_error": "Magnets with a gap are untested, and on ten faces of other crystals ionisation energies were on average 0.8 eV too low in r²SCAN and 0.4 eV off in HSE06, and up to 1.7 and 1.1 too low."}, "notes": ["The slab was started in the crystal's magnetic order, and no other was tried at the face.", "The moments are sizes, for each element's outermost atoms, however deep those lie. Each is within a sphere whose radius is about 0.4 of its atom's shortest bond, so a change in that bond at the face changes the value by that alone.", "The cut breaks 15.8 Ca–N (2.45 Å) bonds per nm², for the two new faces together.", "The slab's atoms weren't shaken in DFT, so any distortion that orders the orbitals at the face may have been missed. In our tests with a U on six faces whose ions have a choice of orbitals, shaking lowered two surface energies, by 12 and 23%.", "The slab is bare and stoichiometric. A learned potential (PET-OMat) chose its cut and starting positions, from which r²SCAN relaxed it, with its middle held. A reconstruction may have been missed.", "The remaining notes are on the crystal's structure and ground state.", "r²SCAN can choose the wrong magnetic order, or give one to a crystal that really has none."], "caution": "The crystal's structure or ground state is in some doubt; see the notes after the results.", "values": {"surface_energy_J_per_m2": 0.87, "ionisation_energy_eV": 2.75, "electron_affinity_eV": 1.82, "ionisation_energy_hse06_eV": 3.49, "electron_affinity_hse06_eV": 1.08, "gap_at_face_eV": 0.93, "tensile_surface_stress_averaged_over_directions_N_per_m": 2.3, "outer_atoms_move_out_from_slab_middle_A": {"Ca": 0.0}, "moment_within_spheres_of_topmost_atoms_μB": {"Ni": 1.1}, "their_moment_within_spheres_in_the_crystal_μB": {"Ni": 1.09}}, "structure": {"cell": {"a": 3.558, "c": 12.069}, "sites": [["Ca", "4e", 0, 0, 0.3476], ["Ni", "2a", 0, 0, 0], ["N", "4e", 0, 0, 0.1444]], "relaxed_in": "r²SCAN", "starting_structure": "a measured one from the Crystallography Open Database", "slab": {"atoms": 30, "thickness_A": 18.1, "surface_cell": {"a": 5.03, "b": 5.03, "gamma": 90.0}}}, "ground_state": {"method": "r²SCAN", "program": "dft", "energy_above_hull_meV_per_atom": 0, "magnetic_order": "antiferromagnetic"}, "notes_on_the_results": {"notes": ["The remaining notes are on the crystal's structure and ground state.", "Without a U, the gap in r²SCAN of a compound with moments on an open d shell can be several times too narrow."]}, "run_times": {"this_property": ["The learned potential PET-OMat, first guess at the structure, which DFT may not use (10 atoms): 8 s on 4 vCPUs (AMD EPYC).", "The learned potential PET-OMat, screening and relaxations of candidate slabs, 3 runs (at most 96 atoms): from 36 s (1 face) to 2.6 min (13 faces) on 16 vCPUs (Intel Xeon), summing to 4.8 min.", "r²SCAN relaxation in a fixed cell, 6 runs (spin-polarised, cell with vacuum): from 15 s (20 atoms, 25 k-points, 4 steps) to 1.9 min (60 atoms, 16 k-points, 4 steps) on 16 vCPUs (AMD EPYC), summing to 4.8 min.", "r²SCAN single point, 8 runs (spin-polarised, cell with vacuum): from 16 s (20 atoms, 36 k-points) to 76 s (60 atoms, 20 k-points) on 16 vCPUs (AMD EPYC), summing to 5.1 min.", "r²SCAN single point, 4 runs (spin-polarised): from 18 s (10 atoms, 252 k-points) to 31 s (10 atoms, 200 k-points) on 4 vCPUs, summing to 97 s.", "r²SCAN single point with band energies, 3 runs (spin-polarised, cell with vacuum): from 42 s (30 atoms, 36 k-points, bands at 28 k-points) to 2.1 min (60 atoms, 20 k-points, bands at 20 k-points) on 16 vCPUs (AMD EPYC), summing to 4.5 min.", "r²SCAN single point with band energies, 2 runs (10 atoms, bands at 1 k-point, spin-polarised): 9 s (48 k-points) and 19 s (162 k-points) on 4 vCPUs (AMD EPYC).", "HSE06 single point with band energies (10 atoms, 48 k-points, bands at 6 k-points, spin-polarised): 26 s on 16 vCPUs (AMD EPYC).", "HSE06 single point, 3 runs (spin-polarised, cell with vacuum): from 14 min (20 atoms, 16 k-points) to 53 min (40 atoms, 9 k-points) on 16 vCPUs (AMD EPYC), summing to 1.8 h.", "Together these used 34 vCPU-hours.", "These runs were for 3 cuts of its faces together."]}}